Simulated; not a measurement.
{"formula": "Tl8Bi", "space_group": "I4/mmm", "property": "Bader charges", "method": {"name": "r²SCAN, with Bader's analysis of the density", "program": "our DFT code", "known_error": "In our tests on over 100 crystals, our DFT code's and VASP's mean charges of an element differed by 0.01 e in the median, and by about 0.3 e at most, in perchlorates, where our DFT code's match a calculation with all the electrons."}, "notes": ["A Bader charge is not an oxidation state: in a salt it's usually smaller, and in an alloy it also counts how the atoms share the space.", "Our own script averages the atoms' charges, and gives any maximum of the density on a bond between two like atoms of a non-metal or metalloid to those atoms.", "Electrons between the atoms, as in an electride, count as an atom's unless the density has a maximum there.", "The values leave out spin–orbit coupling."], "caution": "The crystal's structure or ground state is in some doubt; see the notes after the results.", "values": {"mean_charges_e": {"Tl": 0.03, "Bi": -0.27}, "mean_basin_volumes_Å3": {"Tl": 30.1, "Bi": 34.0}}, "structure": {"cell": {"a": 11.103, "c": 4.463}, "sites": [["Tl", "8h", 0.3358, 0.3358, 0], ["Tl", "8i", 0.3321, 0, 0], ["Bi", "2a", 0, 0, 0]], "relaxed_in": "r²SCAN", "starting_structure": "a calculated one from the Alexandria database"}, "ground_state": {"method": "r²SCAN", "program": "our DFT code", "energy_above_hull_meV_per_atom": 10, "magnetic_order": "none"}, "notes_on_the_results": {"notes": ["The remaining notes are on the crystal's structure and ground state.", "The crystal's relaxation moved far from the starting structure."]}, "run_times": {"this_property": ["Our DFT code, r²SCAN single point with Bader charges (9 atoms, 320 k-points): 26 s on 4 vCPUs (Intel Xeon)."]}}